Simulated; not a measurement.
{"formula": "Nb4CTe5", "space_group": "C2/m", "property": "plasma frequency and Fermi velocity", "method": {"name": "r²SCAN", "program": "The DFT code and BoltzTraP2 26.3.1", "known_error": "In our tests on 28 metals, its plasma frequencies missed the measured ones by 13% in the median and were mostly too high, most of all in the magnets Fe and FeSn, at 1.7 and 2.6 times the measured."}, "notes": ["BoltzTraP2 interpolated the bands from 2018 irreducible k-points. The sums over the Fermi surface are at 300 K, without spin–orbit coupling. The plasma frequency is Drude's, unscreened. All electrons are taken to have one mean free path λ, which isn't calculated. Correlations that make electrons heavier are left out."], "values": {"plasma_frequency_eV": 2.27, "rms_fermi_velocity_1e5_m_per_s": 3.91, "resistivity_times_mean_free_path_1e-16_ohm_m2": 40.7, "lowest_plasma_frequency_eV": 1.75, "highest_plasma_frequency_eV": 2.83, "resistivity_times_mean_free_path_along_best_axis_1e-16_ohm_m2": 29.8, "resistivity_times_mean_free_path_along_worst_axis_1e-16_ohm_m2": 57.9}, "structure": {"cell": {"a": 17.036, "b": 3.593, "c": 7.749, "beta": 103.08}, "sites": [["Nb", "4i", 0.1273, 0, 0.0658], ["Nb", "4i", 0.4971, 0, 0.1833], ["C", "2a", 0, 0, 0], ["Te", "2c", 0, 0, 0.5], ["Te", "4i", 0.3296, 0, 0.1728], ["Te", "4i", 0.3405, 0, 0.654]], "relaxed_in": "r²SCAN", "starting_structure": "a calculated one from the Alexandria database"}, "ground_state": {"method": "r²SCAN", "program": "dft", "energy_above_hull_meV_per_atom": 37, "magnetic_order": "none"}, "notes_on_the_results": {"notes": ["The plasma frequency is 2.83 eV along b, 2.09 at 21° from the normal to the ab plane and 1.75 along [10−1], with a root mean square of 2.27. On their own k-mesh, these sums have 0.30 states per eV and atom at the Fermi level.", "The resistivity times λ is 29.8 × 10⁻¹⁶ Ω m² along b, 43.8 at 14° from the normal to the ab plane and 57.9 at 14° from a, with a harmonic mean of 40.7."]}, "run_times": {"this_property": ["r²SCAN single point with band energies, 8 runs (10 atoms, 225 k-points): from 13 s (bands at 112 k-points) to 79 s (bands at 1,009 k-points) on 16 vCPUs, summing to 3.9 min.", "BoltzTraP2, band interpolation and Boltzmann transport, 4 runs (10 atoms, 6 bands): from 2 s (112 irreducible k-points) to 20 s (2,018 irreducible k-points) on 4 vCPUs (AMD EPYC), summing to 29 s.", "Together these used 65 vCPU-minutes."]}}